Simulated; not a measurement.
{"title": "Later ligand exchange, on hydroxylated α-Al₂O₃(0001), with 15.3 bridging OH per nm²: first AlMe₂(OiPr) monomer binds at O–H and loses Me as CH₄; then the grafted group loses Me as CH₄ to another O–H; and in this step the grafted group loses OiPr as iPrOH to another O–H", "sort": "later ligand exchange", "process": "Steps of this sort occur in a precursor's half-cycle of atomic layer deposition. These molecules and this surface are one of many combinations that were calculated for comparison, and need not be a working process.", "equation": "O–H* + (O)₂Al(OiPr)* → (O)₃Al* + iPrOH", "notation": "A star marks what is bound to the surface. The atoms before a grafted atom count the surface's hydrogens that its ligands have taken, and it may be bonded to more. Me is methyl and OiPr is isopropoxo.", "surface": "hydroxylated α-Al₂O₃(0001), with 15.3 bridging OH per nm², carrying the product of O–H* + AlMe₂(OiPr) → O–AlMe(OiPr)* + CH₄, and then of O–H* + O–AlMe(OiPr)* → (O)₂Al(OiPr)* + CH₄. Its Al atom is bonded to two O and one OH of the face's own", "molecules": ["AlMe₂(OiPr), isopropoxodimethylaluminium (DMAI)", "iPrOH, isopropanol"], "series": [{"series": "on several surfaces: first AlMe₂(OiPr) monomer binds at X–H and loses Me as CH₄; then the grafted group loses Me as CH₄ to another X–H; and in this step the grafted group loses OiPr as iPrOH to another X–H", "what_changes": "the surface", "here": "hydroxylated α-Al₂O₃(0001), with 15.3 bridging OH per nm²"}], "method": {"slab": "The slab was cut from the bulk crystal, with 4 Al–O₃–Al layers, of which the lowest is held. Each outer Al was replaced by three H. Its back is bare and relaxed. The cell has r²SCAN+rVV10's own lattice constants. For this record DFT relaxed all but the 35 held atoms of the slab's 164 (Al₅₀C₃H₂₆O₈₅), in a periodic cell of 12.58 by 12.58 Å at 120° (1.37 nm²) that is 25 Å high.", "dft": "Plane-wave PAW DFT in our DFT code, with a cutoff of 540 eV (around which the plane waves fade out), the Γ point alone, Gaussian smearing of 0.01 eV and a dipole correction. Each gas is one molecule in a box, at the same cutoff. Structures were converged on r²SCAN+rVV10's own forces, to 0.03 eV/Å unless a doubt says otherwise, by our optimiser, in which a learned potential only chooses the next point. Each energy is then a single point with a search for lower electronic states, magnetic ones included. The values in HSE06-D3(BJ), rev-vdW-DF2, RPBE and ωB97M-V are such single points on r²SCAN+rVV10's structures, and not those methods' own minima or saddles. RPBE has no dispersion term, so can put a state that dispersion binds, as it does a large adsorbed molecule, far too high.", "search": "Paths were searched with the potential PET-MAD (PET-MAD-S 1.6, learned from r²SCAN without spin), with D3(BJ) added. From 9 choices of reacting atoms it relaxed 214 poses with the bonds half made, tried to climb from 32 of them to saddles, and drove the bonds from 20 other starts, and found 41 paths, repeats included. The choices were of these sorts: at an OH bonded to three Al, with that group's own hydrogen; at an OH bonded to two Al, with that group's own hydrogen; at an OH bonded to three Al, with the proton of a neighbour, an OH bonded to two Al; at an OH bonded to two Al, with the proton of a neighbour, an OH bonded to two Al. A second learned potential made 181 further searches for saddles. The path that is given began as the second potential's proposal. 4 of the lowest paths were then tried in DFT. The record gives one that runs downhill from the gas if there is one, and otherwise the lowest, preferring those without side reactions. Each saddle has a negative curvature in DFT, and was followed down on both sides. A lower path, or another reaction altogether, may exist.", "zero_point_terms": "They are harmonic, from the vibrations of 18 atoms at and around the reacting bonds, with all the others held. Each is for r²SCAN+rVV10's own states, and needn't suit a method whose value is between others.", "warnings": "The optimiser's points go through the program's interface for dynamics, which can warn of a trajectory's energy whenever the search jumps to an unrelated structure. A real change of electronic state at a given structure shows against its single point, and is then listed as a doubt."}, "known_errors": ["This sort of step missed our check against measurements. Against 4 measured apparent activation energies, of silanes with silica's OH and of water with Al–CH₃, with zero-point terms added, r²SCAN+rVV10 was off by 0.27 eV on average (31% of their mean size), and too low in 2. On the same structures the error was 0.26 eV (30%) in HSE06-D3(BJ), 0.28 eV (33%) in rev-vdW-DF2, 0.48 eV (56%) in RPBE. Of 5 differences over 0.3 eV between those cases, r²SCAN+rVV10 had the right sign in 3, and was off by 0.45 eV (55%) on average. One reference was measured in supercritical CO₂, and one is our slope through two measured rates. No barrier of a metal precursor, or on a nitride, was checked. As a rough test of energies, one molecule's ligand exchanges in r²SCAN+rVV10 released this share of a whole cycle's measured heat, which includes the film's condensation: 72% for Al₂O₃.", "In 97 random steps of this kind, searched with one potential, a second search with twice the tries found a path more than 0.1 eV lower, or one with no barrier, in 16, where barriers averaged 0.9 eV. Three slower ones hadn't ended, and neither search can find a mechanism that wasn't among its routes.", "On our structures, mostly of non-metals, VASP's single points repeated 133 of r²SCAN+rVV10's barriers to 0.008 eV on average (1% of their mean size), and 159 reaction energies to 0.012 eV (1%). A finer k-mesh moved such values by under 0.01 eV on average (under 1%), and by 0.17 eV at most.", "Energies are electronic ones, extrapolated to no smearing, with no zero-point, thermal or entropy terms and no spin–orbit coupling. They hold for this slab and coverage, and the slab's size wasn't varied for this case."], "reacting_bonds": {"site_and_mechanism": "at an OH bonded to three Al, with that group's own hydrogen", "bonds_to_form": ["H134–O157"], "bonds_to_break": ["O113–H134"], "bonds_free_to_break_or_stay": ["Al153–O157"]}, "outcome": "One saddle was found on the path. The path's largest rise is from the surface before the step to the products apart.", "values": [{"quantity": "barrier", "definition": "The energy of the saddle less that of the surface before the step. The path itself starts 0.05 eV above the latter, and no barrier between those two was calculated.", "eV": {"r²SCAN+rVV10": 0.72, "HSE06-D3(BJ)": 0.74, "rev-vdW-DF2": 0.67, "RPBE": 0.72, "ωB97M-V": 0.83}, "agreement": "The slab's 4 methods with dispersion span 0.16 eV, or 22% of r²SCAN+rVV10's value.", "zero_point_term_to_add_eV": {"r²SCAN+rVV10": -0.1}}, {"quantity": "reverse barrier", "definition": "The energy of the saddle less that of the path's end.", "eV": {"r²SCAN+rVV10": 0.31, "HSE06-D3(BJ)": 0.31, "rev-vdW-DF2": 0.27, "RPBE": 0.28, "ωB97M-V": 0.43}, "agreement": "The slab's 4 methods with dispersion span 0.16 eV, or 52% of r²SCAN+rVV10's value.", "zero_point_term_to_add_eV": {"r²SCAN+rVV10": -0.13}}, {"quantity": "largest rise", "definition": "Each method's own largest rise from one state to a later one, between the reactants and the products, among the states that it calculated. In r²SCAN+rVV10 it's from the surface before the step to the products apart.", "eV": {"r²SCAN+rVV10": 1.9, "HSE06-D3(BJ)": 1.81, "rev-vdW-DF2": 1.77, "RPBE": 1.15, "ωB97M-V": 1.89}, "agreement": "The slab's 4 methods with dispersion span 0.13 eV, or 7% of r²SCAN+rVV10's value.", "zero_point_term_to_add_eV": {"r²SCAN+rVV10": -0.05}}, {"quantity": "reaction energy", "definition": "The energy of the products apart less that of the surface before the step. It's negative where the step releases energy. The surface after was relaxed from this path's end, and may not be in its lowest form.", "eV": {"r²SCAN+rVV10": 1.9, "HSE06-D3(BJ)": 1.81, "rev-vdW-DF2": 1.77, "RPBE": 1.15, "ωB97M-V": 1.89}, "agreement": "The slab's 4 methods with dispersion agree on the sign, and span 0.13 eV, or 7% of r²SCAN+rVV10's value. RPBE, without dispersion, has the same sign as r²SCAN+rVV10.", "zero_point_term_to_add_eV": {"r²SCAN+rVV10": -0.05}}, {"quantity": "reaction energy before anything leaves", "definition": "The energy of the path's end less that of the surface before the step.", "eV": {"r²SCAN+rVV10": 0.41, "HSE06-D3(BJ)": 0.42, "rev-vdW-DF2": 0.4, "RPBE": 0.44, "ωB97M-V": 0.4}, "agreement": "The slab's 4 methods with dispersion agree on the sign, and span 0.02 eV, or 5% of r²SCAN+rVV10's value. RPBE, without dispersion, has the same sign as r²SCAN+rVV10.", "zero_point_term_to_add_eV": {"r²SCAN+rVV10": 0.03}}, {"quantity": "desorption energy of what leaves", "definition": "The energy of the products apart less that of the path's end. It includes the surface's relaxation afterwards, and no barrier to it was searched for.", "eV": {"r²SCAN+rVV10": 1.5, "HSE06-D3(BJ)": 1.38, "rev-vdW-DF2": 1.37, "RPBE": 0.72, "ωB97M-V": 1.49}, "agreement": "The slab's 4 methods with dispersion agree on the sign, and span 0.13 eV, or 9% of r²SCAN+rVV10's value. RPBE, without dispersion, has the same sign as r²SCAN+rVV10.", "zero_point_term_to_add_eV": {"r²SCAN+rVV10": -0.08}}], "rate_constants": {"about": "log₁₀ of rates in s⁻¹ over one saddle at one site, by harmonic transition-state theory. Each takes its method's energies, and r²SCAN+rVV10's quantum vibrations of the atoms that the zero-point terms cover, with those under 50 cm⁻¹ raised to that. The spread is that of the methods with dispersion. It isn't the whole error, since tunnelling, other paths, anharmonic motion and the other atoms' entropy are left out. None is given where a barrier is too low for the theory, or from a molecule that the method binds by under 3kT. They haven't been checked against measurements, and aren't rates of growth or etching.", "tables": [{"of": "From the surface before the step over the saddle. The products lie above this saddle, so the whole step can be far slower.", "rates": [{"celsius": 100, "log10_per_second": {"r²SCAN+rVV10": 4.4, "HSE06-D3(BJ)": 4.1, "rev-vdW-DF2": 5.1, "RPBE": 4.4, "ωB97M-V": 2.9}, "spread_in_decades": 2.2}, {"celsius": 200, "log10_per_second": {"r²SCAN+rVV10": 6.2, "HSE06-D3(BJ)": 6.0, "rev-vdW-DF2": 6.7, "RPBE": 6.2, "ωB97M-V": 5.0}, "spread_in_decades": 1.7}, {"celsius": 300, "log10_per_second": {"r²SCAN+rVV10": 7.3, "HSE06-D3(BJ)": 7.2, "rev-vdW-DF2": 7.8, "RPBE": 7.4, "ωB97M-V": 6.4}, "spread_in_decades": 1.4}, {"celsius": 400, "log10_per_second": {"r²SCAN+rVV10": 8.2, "HSE06-D3(BJ)": 8.0, "rev-vdW-DF2": 8.6, "RPBE": 8.2, "ωB97M-V": 7.4}, "spread_in_decades": 1.2}]}, {"of": "Backwards from the path's end over the saddle. The molecule can desorb instead, so this doesn't rank gases by how readily they react.", "rates": [{"celsius": 100, "log10_per_second": {"r²SCAN+rVV10": 10.4, "HSE06-D3(BJ)": 10.4, "rev-vdW-DF2": 11.0, "RPBE": 10.8, "ωB97M-V": 8.8}, "spread_in_decades": 2.2}, {"celsius": 200, "log10_per_second": {"r²SCAN+rVV10": 10.9, "HSE06-D3(BJ)": 10.9, "rev-vdW-DF2": 11.4, "RPBE": 11.3, "ωB97M-V": 9.7}, "spread_in_decades": 1.7}, {"celsius": 300, "log10_per_second": {"r²SCAN+rVV10": 11.3, "HSE06-D3(BJ)": 11.3, "rev-vdW-DF2": 11.7, "RPBE": 11.6, "ωB97M-V": 10.3}, "spread_in_decades": 1.4}, {"celsius": 400, "log10_per_second": {"r²SCAN+rVV10": 11.6, "HSE06-D3(BJ)": 11.6, "rev-vdW-DF2": 11.9, "RPBE": 11.8, "ωB97M-V": 10.7}, "spread_in_decades": 1.2}]}]}, "notes": ["A separate search over sites and conformers found no product of this equation alone that lies more than 0.05 eV below this path's."], "states": {"about": "All of these are r²SCAN+rVV10's, unless a key names another method. An atom's number is its place in the cell, and a bonded neighbour is any atom within about 1.3 times the sum of the covalent radii, which at a saddle can be a mere contact. Energies count from the surface before the step, with any arriving gas far away. An imaginary wavenumber is from DFT's curvature along a direction that the optimiser's model gave, so its size is a lower limit. A slab's gap and edges are those of the whole thin slab at its k-points, surface states and underside included, so they aren't the material's own. Where a molecule has no bound empty level, its LUMO is a state of its box. The dipole is the whole cell's, and is positive where its positive end is on top.", "in_order": [{"state": "the surface before the step", "is": "a minimum", "energy_eV": 0.0, "lengths_Å": {"H134–O157": 2.47, "O113–H134": 0.97, "Al153–O157": 1.72}, "bonded_neighbours_Å": {"O113": "H134 0.97, Al153 1.87, Al109 1.89, Al99 2.09", "H134": "O113 0.97", "Al153": "O157 1.72, O121 1.72, O132 1.73, O113 1.87", "O157": "C155 1.41, Al153 1.72"}, "bader_charges_e": {"O113": -1.5, "H134": 0.61, "Al153": 2.58, "O157": -1.42}, "gap_eV": {"r²SCAN+rVV10": 4.89, "HSE06-D3(BJ)": 5.65}, "band_edges_from_the_vacuum_eV": {"r²SCAN+rVV10": {"highest_filled": -5.74, "lowest_empty": -0.85}, "HSE06-D3(BJ)": {"highest_filled": -6.55, "lowest_empty": -0.9}}, "dipole_e_Å": 0.42}, {"state": "the path's start", "is": "a minimum", "energy_eV": 0.05, "lengths_Å": {"H134–O157": 2.64, "O113–H134": 0.97, "Al153–O157": 1.72}}, {"state": "the saddle", "is": "a saddle", "energy_eV": 0.72, "lengths_Å": {"H134–O157": 1.2, "O113–H134": 1.28, "Al153–O157": 1.85}, "angles_deg": {"O113–H134–O157": 136, "Al153–O157–H134": 72}, "imaginary_wavenumber_per_cm": 1017, "bonded_neighbours_Å": {"O113": "Al153 1.80, Al109 1.83, Al99 1.95", "H134": "O157 1.20, Al153 1.88", "Al153": "O121 1.70, O132 1.70, O113 1.80, O157 1.85, H134 1.88", "O157": "H134 1.20, C155 1.44, Al153 1.85"}, "bader_charges_e": {"O113": -1.62, "H134": 0.61, "Al153": 2.57, "O157": -1.31}, "gap_eV": {"r²SCAN+rVV10": 5.07, "HSE06-D3(BJ)": 5.74}, "dipole_e_Å": 0.77}, {"state": "the path's end", "is": "a minimum", "energy_eV": 0.41, "lengths_Å": {"H134–O157": 0.97, "O113–H134": 2.37, "Al153–O157": 1.92}, "bonded_neighbours_Å": {"O113": "Al153 1.72, Al109 1.80, Al99 1.91", "H134": "O157 0.97", "Al153": "O121 1.71, O132 1.71, O113 1.72, O157 1.92", "O157": "H134 0.97, C155 1.48, Al153 1.92"}, "bader_charges_e": {"O113": -1.71, "H134": 0.61, "Al153": 2.57, "O157": -1.23}, "gap_eV": {"r²SCAN+rVV10": 4.72, "HSE06-D3(BJ)": 5.32}, "dipole_e_Å": 1.17}, {"state": "the surface after the step", "is": "a minimum", "bonded_neighbours_Å": {"O113": "Al153 1.71, Al109 1.80, Al99 1.89", "Al153": "O121 1.70, O113 1.71, O132 1.71, Al71 2.84"}, "bader_charges_e": {"O113": -1.72, "Al153": 2.56}, "gap_eV": {"r²SCAN+rVV10": 5.4, "HSE06-D3(BJ)": 6.16}, "band_edges_from_the_vacuum_eV": {"r²SCAN+rVV10": {"highest_filled": -6.16, "lowest_empty": -0.75}, "HSE06-D3(BJ)": {"highest_filled": -6.91, "lowest_empty": -0.76}}, "dipole_e_Å": 0.38, "other_bonds_since_the_reactants": "Al71–Al153 formed"}, {"state": "the leaving gas", "is": "a molecule of C₃H₈O", "lengths_Å": {"H134–O157": 0.96}, "bonded_neighbours_Å": {"H134": "O157 0.96", "O157": "H134 0.96, C155 1.43"}, "bader_charges_e": {"H134": 0.55, "O157": -1.11}, "homo_lumo_gap_eV": {"r²SCAN+rVV10": 6.31, "HSE06-D3(BJ)": 6.9}}]}, "structures": {"about": "Positions in Å of the reacting groups and the atoms that hold them, with the vacuum along +z. The slab is periodic in its plane, so two bonded atoms may be printed a cell apart. The minima and saddles are r²SCAN+rVV10's.", "the path's start": "Al99 2.69 0.48 11.33; Al109 3.59 3.17 11.69; O113 2.42 2.06 12.68; O121 0.66 4.24 12.57; O132 -0.39 1.57 12.59; H134 2.90 1.70 13.44; Al153 0.74 2.68 13.29; C154 1.88 3.13 17.11; C155 1.33 3.66 15.81; C156 0.14 4.59 16.03; O157 0.95 2.57 14.99; H158 2.21 3.94 17.77; H159 2.73 2.47 16.93; H160 1.11 2.55 17.63; H161 2.12 4.25 15.30; H162 -0.25 4.96 15.08; H163 -0.66 4.04 16.54; H164 0.41 5.44 16.66", "the saddle": "Al99 2.70 0.51 11.40; Al109 3.58 3.13 11.70; O113 2.44 2.02 12.61; O121 0.65 4.27 12.60; O132 -0.42 1.55 12.61; H134 2.40 2.05 13.88; Al153 0.81 2.64 13.06; C154 2.82 2.77 16.72; C155 1.94 3.37 15.64; C156 0.67 3.99 16.18; O157 1.58 2.32 14.72; H158 3.15 3.54 17.42; H159 3.71 2.31 16.28; H160 2.27 2.01 17.27; H161 2.50 4.13 15.08; H162 0.07 4.42 15.37; H163 0.07 3.23 16.69; H164 0.90 4.78 16.90", "the path's end": "Al99 2.69 0.53 11.42; Al109 3.57 3.10 11.73; O113 2.44 2.00 12.60; O121 0.65 4.26 12.58; O132 -0.41 1.55 12.62; H134 2.22 2.72 14.84; Al153 0.88 2.61 12.99; C154 1.55 3.94 16.94; C155 0.78 3.89 15.64; C156 -0.71 3.72 15.80; O157 1.25 2.72 14.87; H158 1.23 4.81 17.52; H159 2.62 4.03 16.76; H160 1.36 3.04 17.53; H161 0.98 4.77 15.02; H162 -1.20 3.65 14.83; H163 -0.93 2.82 16.38; H164 -1.12 4.58 16.33"}, "run_times": ["search for the lowest product with the learned potential PET-MAD and D3(BJ), 3 runs (164 to 174 atoms): 360 to 775 s each on 16 vCPUs (AMD EPYC, Intel Xeon).", "first guesses at the step's saddles with the learned potential PET-MAD and D3(BJ), 3 runs (164 to 174 atoms): 635 to 1,018 s each on 16 vCPUs (AMD EPYC).", "relaxations with a learned potential, and not DFT, 3 runs (152 to 169 atoms): 13 to 53 s each on one shared H100.", "checks of the proposed structures with the learned potential PET-MAD and D3(BJ), 4 runs (164 to 174 atoms): 67 to 145 s each on 8 vCPUs (AMD EPYC).", "r²SCAN+rVV10 relaxation in our DFT code, with the learned potential PET-MAD choosing the steps, 19 runs (152 to 169 atoms): 34 to 154 s each on 16 vCPUs (AMD EPYC, Intel Xeon).", "r²SCAN+rVV10 single point in our DFT code, with a search for lower electronic states, 23 runs (152 to 169 atoms): 43 to 165 s each on 16 vCPUs (AMD EPYC, Intel Xeon).", "r²SCAN+rVV10 relaxation of a molecule in our DFT code, with the learned potential PET-MAD choosing the steps, 3 runs (12 to 20 atoms): 33 to 46 s each on 8 vCPUs (AMD EPYC, Intel Xeon).", "r²SCAN+rVV10 single point of a molecule in our DFT code, with a search for lower electronic states, 3 runs (12 to 20 atoms): 34 to 38 s each on 8 vCPUs (AMD EPYC, Intel Xeon).", "relaxations with the learned potential PET-MAD and D3(BJ), 3 runs (152 to 169 atoms): 45 to 317 s each on 16 vCPUs (AMD EPYC, Intel Xeon).", "search for the step's paths with the learned potential PET-MAD and D3(BJ) (164 atoms): 3,455 s on 16 vCPUs (Intel Xeon).", "searches for saddles and their ends with a learned potential, and not DFT, 3 runs (164 atoms): 16 to 310 s each on one shared H100.", "turning groups about their bonds, with no energies: 3 s on 4 vCPUs (AMD EPYC).", "r²SCAN+rVV10 search for saddles and their ends in our DFT code, with the learned potential PET-MAD choosing the steps (164 atoms): 1,549 s on 16 vCPUs (Intel Xeon).", "rev-vdW-DF2 single point of a molecule in our DFT code, with a search for lower electronic states (12 atoms): 49 s on 8 vCPUs (Intel Xeon).", "RPBE single point of a molecule in our DFT code, with a search for lower electronic states (12 atoms): 9 s on 8 vCPUs (AMD EPYC).", "HSE06-D3(BJ) single point of a molecule in our DFT code, with a search for lower electronic states (12 atoms): 59 s on 8 vCPUs (Intel Xeon).", "ωB97M-V single point of a molecule in our DFT code, with a search for lower electronic states (12 atoms): 141 s on 8 vCPUs (Intel Xeon).", "rev-vdW-DF2 single point in our DFT code, with a search for lower electronic states (164 atoms): 104 s on 16 vCPUs (Intel Xeon).", "RPBE single point in our DFT code, with a search for lower electronic states (164 atoms): 132 s on 16 vCPUs (Intel Xeon).", "HSE06-D3(BJ) single point in our DFT code, with a search for lower electronic states (164 atoms): 19 s on one H100.", "ωB97M-V single point in our DFT code, with a search for lower electronic states (164 atoms): 27 s on one H100.", "rev-vdW-DF2 single points on 3 structures in our DFT code, with a search for lower electronic states (164 atoms): 128 s on 16 vCPUs (AMD EPYC).", "RPBE single points on 3 structures in our DFT code, with a search for lower electronic states (164 atoms): 192 s on 16 vCPUs (Intel Xeon).", "HSE06-D3(BJ) single points on 3 structures in our DFT code, with a search for lower electronic states (164 atoms): 51 s on one H100.", "ωB97M-V single points on 3 structures in our DFT code, with a search for lower electronic states (164 atoms): 76 s on one H100.", "r²SCAN+rVV10 force constants by finite differences in our DFT code, 4 runs (152 to 164 atoms): 751 to 1,523 s each on 16 vCPUs (Intel Xeon).", "r²SCAN+rVV10 force constants by finite differences in our DFT code (12 atoms): 532 s on 8 vCPUs (Intel Xeon)."]}